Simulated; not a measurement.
{"formula": "C36H30I2P2Pd", "space_group": "P-1", "property": "electric field gradients and quadrupole couplings", "method": {"name": "r²SCAN+rVV10", "program": "dft", "known_error": "In our tests on 74 crystals, 83 quadrupole couplings of various elements lay typically 10% from the measured ones, and within 25% four times in five, though small ones can be far off."}, "notes": ["The gradients are for atoms at rest. Vzz is the tensor's principal value of largest size. A coupling is the size of eQVzz/h, for the isotope's tabulated quadrupole moment Q (Stone, IAEA, INDC(NDS)-0833, 2021). A site's number counts its element's sites in the structure's order.", "Spin–orbit coupling is left out, which can move the gradients at and beside I. In our tests it moved some heavy elements' by next to nothing, and Bi's in Bi₂Se₃ by over half.", "Our tests had no ²H. Where water or a CH₃, NH₃ or NH₄ group turns, a measured coupling is an average, and can be far smaller.", "The remaining notes are on the crystal's structure and ground state.", "In a crystal of molecules, the gap in r²SCAN+rVV10 was typically 35 to 45% narrower than by G₀W₀ in our tests.", "With spin–orbit coupling a gap in r²SCAN+rVV10 is usually too narrow, so it needn't be nearer the real one than the gap without."], "caution": "Some of these results are doubtful; see the notes after them.", "values": {"sites": {"Pd": {"Vzz_1e21_V_per_m2": null}, "C1": {"Vzz_1e21_V_per_m2": 3.02, "asymmetry": 0.13}, "C2": {"Vzz_1e21_V_per_m2": -1.81, "asymmetry": 0.98}, "C3": {"Vzz_1e21_V_per_m2": 3.31, "asymmetry": 0.14}, "C4": {"Vzz_1e21_V_per_m2": 2.09, "asymmetry": 0.76}, "C5": {"Vzz_1e21_V_per_m2": 2.99, "asymmetry": 0.16}, "C6": {"Vzz_1e21_V_per_m2": 2.96, "asymmetry": 0.13}, "C7": {"Vzz_1e21_V_per_m2": 3.0, "asymmetry": 0.11}, "C8": {"Vzz_1e21_V_per_m2": 2.01, "asymmetry": 0.85}, "C9": {"Vzz_1e21_V_per_m2": 3.08, "asymmetry": 0.08}, "C10": {"Vzz_1e21_V_per_m2": 3.48, "asymmetry": 0.05}, "C11": {"Vzz_1e21_V_per_m2": 2.85, "asymmetry": 0.13}, "C12": {"Vzz_1e21_V_per_m2": 2.92, "asymmetry": 0.14}, "C13": {"Vzz_1e21_V_per_m2": 2.86, "asymmetry": 0.18}, "C14": {"Vzz_1e21_V_per_m2": 3.2, "asymmetry": 0.1}, "C15": {"Vzz_1e21_V_per_m2": 2.97, "asymmetry": 0.12}, "C16": {"Vzz_1e21_V_per_m2": 3.06, "asymmetry": 0.11}, "C17": {"Vzz_1e21_V_per_m2": 3.24, "asymmetry": 0.04}, "C18": {"Vzz_1e21_V_per_m2": 3.24, "asymmetry": 0.08}, "P": {"Vzz_1e21_V_per_m2": -6.06, "asymmetry": 0.1}, "H1": {"Vzz_1e21_V_per_m2": 2.85, "asymmetry": 0.06, "isotope": "2H", "quadrupole_coupling_size_MHz": 0.197, "highest_NQR_line_MHz": 0.151}, "H2": {"Vzz_1e21_V_per_m2": 2.89, "asymmetry": 0.07, "isotope": "2H", "quadrupole_coupling_size_MHz": 0.199, "highest_NQR_line_MHz": 0.153}, "H3": {"Vzz_1e21_V_per_m2": 2.85, "asymmetry": 0.05, "isotope": "2H", "quadrupole_coupling_size_MHz": 0.197, "highest_NQR_line_MHz": 0.15}, "H4": {"Vzz_1e21_V_per_m2": 2.87, "asymmetry": 0.06, "isotope": "2H", "quadrupole_coupling_size_MHz": 0.198, "highest_NQR_line_MHz": 0.152}, "H5": {"Vzz_1e21_V_per_m2": 2.86, "asymmetry": 0.06, "isotope": "2H", "quadrupole_coupling_size_MHz": 0.197, "highest_NQR_line_MHz": 0.151}, "H6": {"Vzz_1e21_V_per_m2": 2.89, "asymmetry": 0.06, "isotope": "2H", "quadrupole_coupling_size_MHz": 0.2, "highest_NQR_line_MHz": 0.153}, "H7": {"Vzz_1e21_V_per_m2": 2.86, "asymmetry": 0.06, "isotope": "2H", "quadrupole_coupling_size_MHz": 0.198, "highest_NQR_line_MHz": 0.151}, "H8": {"Vzz_1e21_V_per_m2": 2.86, "asymmetry": 0.07, "isotope": "2H", "quadrupole_coupling_size_MHz": 0.198, "highest_NQR_line_MHz": 0.152}, "H9": {"Vzz_1e21_V_per_m2": 2.83, "asymmetry": 0.05, "isotope": "2H", "quadrupole_coupling_size_MHz": 0.196, "highest_NQR_line_MHz": 0.149}, "H10": {"Vzz_1e21_V_per_m2": 2.89, "asymmetry": 0.07, "isotope": "2H", "quadrupole_coupling_size_MHz": 0.2, "highest_NQR_line_MHz": 0.153}, "H11": {"Vzz_1e21_V_per_m2": 2.84, "asymmetry": 0.06, "isotope": "2H", "quadrupole_coupling_size_MHz": 0.196, "highest_NQR_line_MHz": 0.15}, "H12": {"Vzz_1e21_V_per_m2": 2.88, "asymmetry": 0.06, "isotope": "2H", "quadrupole_coupling_size_MHz": 0.199, "highest_NQR_line_MHz": 0.152}, "H13": {"Vzz_1e21_V_per_m2": 2.89, "asymmetry": 0.05, "isotope": "2H", "quadrupole_coupling_size_MHz": 0.199, "highest_NQR_line_MHz": 0.152}, "H14": {"Vzz_1e21_V_per_m2": 2.91, "asymmetry": 0.06, "isotope": "2H", "quadrupole_coupling_size_MHz": 0.201, "highest_NQR_line_MHz": 0.154}, "H15": {"Vzz_1e21_V_per_m2": 2.79, "asymmetry": 0.06, "isotope": "2H", "quadrupole_coupling_size_MHz": 0.193, "highest_NQR_line_MHz": 0.147}, "I": {"Vzz_1e21_V_per_m2": 65.8, "asymmetry": 0.27, "Vzz_axis": "towards a neighbouring Pd", "isotope": "127I", "quadrupole_coupling_size_MHz": 1094, "highest_NQR_line_MHz": 324}}}, "structure": {"cell": {"a": 9.355, "b": 9.204, "c": 10.74, "alpha": 70.92, "beta": 87.11, "gamma": 66.23}, "sites": [["Pd", "1a", 0, 0, 0], ["C", "2i", 0.0452, 0.4908, 0.1644], ["C", "2i", 0.0817, 0.8102, 0.3424], ["C", "2i", 0.1112, 0.9516, 0.3275], ["C", "2i", 0.1126, 0.5749, 0.2123], ["C", "2i", 0.1226, 0.6806, 0.4653], ["C", "2i", 0.137, 0.334, 0.1544], ["C", "2i", 0.1792, 0.9648, 0.433], ["C", "2i", 0.1949, 0.2011, 0.766], ["C", "2i", 0.1892, 0.6947, 0.571], ["C", "2i", 0.2172, 0.8372, 0.5548], ["C", "2i", 0.2476, 0.2269, 0.64], ["C", "2i", 0.2734, 0.4967, 0.2527], ["C", "2i", 0.2907, 0.1797, 0.872], ["C", "2i", 0.2968, 0.2569, 0.1944], ["C", "2i", 0.364, 0.3383, 0.245], ["C", "2i", 0.3932, 0.234, 0.6206], ["C", "2i", 0.4339, 0.1916, 0.8519], ["C", "2i", 0.4849, 0.2192, 0.7257], ["P", "2i", -0.0006, 0.794, 0.2007], ["H", "2i", 0.0789, 0.4525, 0.8676], ["H", "2i", 0.0802, 0.0514, 0.2326], ["H", "2i", 0.0809, 0.2743, 0.114], ["H", "2i", 0.1045, 0.5676, 0.478], ["H", "2i", 0.176, 0.241, 0.5569], ["H", "2i", 0.2016, 0.0755, 0.4192], ["H", "2i", 0.2192, 0.5946, 0.6662], ["H", "2i", 0.2529, 0.1529, 0.971], ["H", "2i", 0.2654, 0.8498, 0.6384], ["H", "2i", 0.3288, 0.5603, 0.2887], ["H", "2i", 0.3691, 0.1342, 0.187], ["H", "2i", 0.4341, 0.2526, 0.5227], ["H", "2i", 0.4024, 0.7739, 0.2903], ["H", "2i", 0.4886, 0.2798, 0.2755], ["H", "2i", 0.5058, 0.1788, 0.9342], ["I", "2i", 0.2403, 0.7795, 0.9297]], "relaxed_in": "r²SCAN+rVV10", "starting_structure": "a measured one from the Crystallography Open Database"}, "ground_state": {"method": "r²SCAN+rVV10", "program": "dft", "energy_above_hull_meV_per_atom": 164, "magnetic_order": "none"}, "notes_on_the_results": {"notes": ["In 10²¹ V/m², Vzz comes out as +3.79 (asymmetry 0.32) at Pd. That isn't given as a value, since it's what is left of large parts that cancel, on which our codes have disagreed.", "By Löwdin's projections, I's p orbital along the axis of Vzz holds 1.52 electrons, and the two across it 1.94 each on average. These counts move charge from anions to cations, so they compare only between sites with like neighbours, and to about 0.03 electron. In our tests such counts followed large changes of a gradient, but not always those of about 10%.", "Where the asymmetry is near 1, Vzz's sign and axis say little."]}, "run_times": {"this_property": ["r²SCAN+rVV10 single point with electric field gradients (71 atoms, 48 k-points): 39 s on 16 vCPUs (Intel Xeon).", "r²SCAN+rVV10 single point (71 atoms, 48 k-points): 40 s on 16 vCPUs (Intel Xeon).", "Together these used 21 vCPU-minutes."]}}